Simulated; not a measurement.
{"formula": "KNaMg2Sb2", "space_group": "P4mm", "property": "refractive index and optical absorption", "method": {"name": "r²SCAN+rVV10 by independent particles, moved to HSE06's gap, without excitons, local fields, phonons or spin–orbit coupling", "program": "dft", "known_error": "In our tests on 54 crystals with direct gaps over 1.2 eV, it missed the refractive index measured below the gap by 3% on average, while Abbe numbers were about a quarter too high, and absorption near the edge was often only half the measured."}, "notes": ["If p, d or f levels of Sb form a band edge, spin–orbit coupling mixes them, which can shrink the spread between polarisations.", "The onsets share the error of HSE06's gap. In our tests on 150 semiconductors to which it gave 1 to 4 eV, HSE06 missed the measured gap by 0.3 eV on average, and was up to about 1 eV too narrow in ionic ones.", "The remaining notes are on the crystal's structure and ground state.", "The gap in r²SCAN+rVV10 is typically 20 to 30% too narrow, by our tests.", "With spin–orbit coupling a gap in r²SCAN+rVV10 is usually too narrow, so it needn't be nearer the real one than the gap without."], "caution": "Some of these results are doubtful; see the notes after them.", "structure": {"cell": {"a": 4.72, "c": 7.927}, "sites": [["K", "1a", 0, 0, 0], ["Na", "1b", 0.5, 0.5, 0.2912], ["Mg", "2c", 0.5, 0, 0.6414], ["Sb", "1a", 0, 0, 0.4299], ["Sb", "1b", 0.5, 0.5, 0.8536]], "relaxed_in": "r²SCAN+rVV10", "starting_structure": "a calculated one from the Open Quantum Materials Database"}, "values": {"refractive_index_at_long_wavelengths": 2.8, "electronic_permittivity": 7.87, "refractive_index_at_589_nm": 3.32, "refractive_index_at_589_nm_by_polarisation": {"across c": 3.33, "along c": 3.32}, "birefringence_at_long_wavelengths": 0.068, "birefringence_at_589_nm": 0.01, "abbe_number": null, "onset_of_direct_absorption_at_1_per_μm_eV": 1.73, "onset_above_band_gap_eV": 0.08, "onset_of_direct_absorption_at_10_per_μm_eV": 2.82, "direct_absorption_at_589_nm_per_μm": 2.2, "efficiency_of_an_ideal_solar_cell_0.5_μm_thick_by_direct_absorption_percent": 25.3}, "ground_state": {"method": "r²SCAN+rVV10", "program": "dft", "energy_above_hull_meV_per_atom": 14, "magnetic_order": "none"}, "notes_on_the_results": {"notes": ["Every transition is moved up by 0.09 eV, which makes the least direct gap 1.66 eV, as in HSE06. That is also its band gap, to within 0.02 eV.", "The transition across r²SCAN+rVV10's least direct gap, at Γ, is allowed: its Kane energy 2|p|²/m is 3.75 eV, as a mean over polarisations (5.6 across c and 0.00 along c). That is summed over the 2 transitions within about 0.03 eV of the lowest.", "Some polarisation reaches 1 per μm at 1.69 eV, and at 2.09 eV all of them do, a spread of 0.40 eV. By axis, it is first reached at 1.69 eV across c and 2.09 eV along c.", "Up to 9 eV, the mean ε₂, smoothed by 0.1 eV, has a peak of 21 at 3.6 eV.", "Light of 589 nm lies above the direct gap, so the index there is the real part of a complex one, which we haven't tested and which can change fast with the wavelength. The mean index rises by 0.4906 from 656 to 486 nm, for an Abbe number of 4.7, which doesn't count, since the crystal absorbs at or near those wavelengths.", "Sunlight (AM1.5G) offers 24.2 mA/cm² above the band gap of 1.64 eV, of which a film 500 nm thick on a mirror, with no reflection at its front, absorbs 20.5. With only the radiative loss of a perfect absorber with that gap, a film's efficiency would be 25.3%.", "Spin–orbit coupling, which is left out, narrows the least direct gap by 0.21 eV, and may move the onsets by as much. The absorption at 589 nm could then be much stronger."]}, "run_times": {"this_property": ["HSE06 single point with band energies (6 atoms, 75 k-points, bands at 4 k-points): 13 s on 16 vCPUs (Intel Xeon).", "r²SCAN+rVV10 single point with independent-particle optics (6 atoms, 100 k-points, 50-point k-mesh for the optics, 66 bands, k·p interpolation between the k-points): 33 s on 4 vCPUs (Intel Xeon).", "r²SCAN+rVV10 single point with independent-particle optics (6 atoms, 100 k-points, 1 k-point for the optics, 12 empty bands): 17 s on 4 vCPUs (Intel Xeon).", "Together these used 6.8 vCPU-minutes."]}}